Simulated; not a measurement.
{"material": "amorphous Si₈₁H₁₉ at 2.291 g/cm³", "nominal_atomic_percent": {"H": 19.0, "Si": 81.0}, "how_its_cells_were_made": "Learned potentials (NEPs) cooled 6 melts of about 116 atoms (starting temperature 1900 to 2000 K) at 4.1 to 280 K/ps, at the stated density. Of several coolings of each, the amorphous one of lowest energy was annealed by the learned potential PET-MAD. The amorphous ones were 5 from NEP89 and 1 from the NEP fitted to PBEsol. VASP, in r²SCAN+rVV10 without spin, then relaxed each glass's atoms at 0 K. Springs hindered gas molecules from forming while it was hot. The density is an input. So fast a quench leaves far more dangling bonds than a real film has, and the composition may really crystallise or unmix.", "cells": 6, "density": {"method": "It's an input.", "g_per_cm3": 2.29}, "pressure": {"method": "The static pressure at that density, in r²SCAN+rVV10 by our DFT code.", "known_error": "It was within 1.5 GPa of VASP's in 19 films. It depends on the quench, and isn't a prediction of a deposited film's stress.", "gpa": 4.5}, "thermal_conductivity": {"method": "Calculated by the harmonic theory of Allen and Feldman, in r²SCAN+rVV10 without spin, by our plane-wave PAW DFT code. That relaxed each cell's atoms again at its volume, to 0.003 eV/Å, and found its force constants by perturbation theory, at 500 eV and the k-point (¼, ¼, ¼). They were interpolated to 4×4×4 wavevectors, with the long-ranged forces of the Born charges. Those forces are left out in cells 1, 3, 4, 5 and 6, where the filled and empty levels at that k-point, which may be a defect's, lie within 0.5 eV, and the levels there are smeared by 0.05 eV. A mode's diffusivity sums its couplings to the others by the heat flux, and we gave that sum's delta function a Gaussian's standard deviation of 1.1 to 1.2 meV, which is four spacings of the lower half of the modes. The modes have Bose–Einstein statistics, and the structure is frozen at every temperature. Anharmonicity, the long free paths of sound waves, any electrons' heat and a film's interfaces are left out.", "known_error": "It failed its check, and can read far too low. For 17 films of silicon nitride, silicon and carbon at room temperature, it gave a median 0.7 of the measured value, and 0.4 to 1.0 for eight in ten. It told them apart no better than one constant does. Hydrogenated silicon came out at a third of the measured value, and a bulk diamond-like carbon at under a tenth. Three carbon films read 0.8 to 1.5 at room temperature, and 0.4 to 0.9 at 100 K.", "numerical_tests": "In tests on ten networks' cells, more k-points moved the value at 300 K by 1% or less, and the Born charges' forces by up to 3%. Twice the atoms raised silicon's by 11%. VASP's force constants, with our own sum, agreed within about 1% in one cell.", "cautions": ["Some of these results are doubtful; see the notes after them."], "at_300_k_w_per_m_k": 0.636, "its_standard_error_over_the_cells": 0.01, "by_cell_at_300_k_w_per_m_k": {"1": 0.643, "2": 0.668, "3": 0.644, "4": 0.613, "5": 0.603, "6": 0.648}, "thermal_diffusivity_at_300_k_mm2_per_s": 0.356, "by_temperature_w_per_m_k": {"100 K": 0.389, "150 K": 0.502, "200 K": 0.569, "250 K": 0.61, "300 K": 0.636, "400 K": 0.666, "500 K": 0.682, "600 K": 0.69}, "notes_on_the_results": {"cautions": ["In cell 1, some interpolated modes away from Γ are imaginary, and are left out.", "In cell 1, halving or doubling the Gaussian changes the value at 300 K by 12%.", "In cells 1, 2, 3, 4 and 5, halving or doubling the Gaussian changes the value at 100 K by 10 to 20%."]}}, "minimum_thermal_conductivity": {"method": "Cahill and Pohl's formula, for comparison, with the speeds of sound from Voigt's averages of VASP's r²SCAN+rVV10 elastic constants. For those a learned potential proposed how the ions follow a strain.", "known_error": "For 17 films, the value at 300 K was a median 0.75 of the measured one, and 0.55 to 1.5 for eight in ten. It told them apart no better than one constant does.", "longitudinal_and_transverse_speeds_km_per_s": [7.4, 4.13], "at_300_k_w_per_m_k": 1.1, "at_high_temperature_w_per_m_k": 1.3}, "thermodynamics": {"method": "Our harmonic sums over the same r²SCAN+rVV10 modes of our DFT code, at constant volume.", "known_error": "They weren't checked against measurements. They leave out anharmonicity, expansion, the glass transition and the configurational entropy.", "heat_capacity_j_per_g_k": {"100 K": 0.306, "150 K": 0.474, "200 K": 0.609, "250 K": 0.708, "300 K": 0.779, "400 K": 0.869, "500 K": 0.921, "600 K": 0.956}, "vibrational_entropy_at_300_k_j_per_k_and_mole_of_atoms": 17.9, "zero_point_energy_mev_per_atom": 87.6}, "vibrations": {"method": "Our sums over the same harmonic r²SCAN+rVV10 modes and Allen–Feldman diffusivities of our DFT code, with the cells pooled. A participation ratio is 1 where all atoms share a mode's energy equally.", "known_error": "They weren't checked against measurements. In four cells of various glasses, VASP's wavenumbers agreed within about 5 cm⁻¹ (root mean square). So small a cell describes the lowest band poorly, and overstates a localised mode's participation ratio.", "columns": ["per cent of the modes", "their mean diffusivity in mm²/s", "per cent of the conductivity at 300 K", "their mean participation ratio at Γ", "per cent of the infrared intensity at Γ, by the Born charges of cell 2"], "by_wavenumber_per_cm": {"0 to 100": [5.1, 1.093, 21.4, 0.43, 0.1], "100 to 200": [23.7, 0.49, 43.7, 0.47, 2.0], "200 to 300": [8.7, 0.444, 13.4, 0.35, 1.5], "300 to 400": [12.4, 0.299, 11.6, 0.38, 2.0], "400 to 500": [20.4, 0.137, 7.5, 0.33, 3.9], "500 to 600": [14.7, 0.057, 2.0, 0.17, 18.1], "600 to 700": [6.1, 0.025, 0.3, 0.05, 28.8], "700 to 800": [1.5, 0.005, 0.0, 0.02, 9.6], "800 to 900": [0.6, 0.002, 0.0, 0.02, 1.8], "900 to 1000": [0.4, 0.002, 0.0, 0.03, 0.0], "1900 to 2000": [0.1, 0.001, 0.0, 0.01, 4.6], "2000 to 2100": [1.4, 0.004, 0.0, 0.01, 14.5], "2100 to 2200": [3.6, 0.002, 0.0, 0.01, 10.5], "2200 to 2300": [1.2, 0.002, 0.0, 0.01, 2.7]}}, "run_times": ["r²SCAN+rVV10 relaxation, perturbation theory and Allen–Feldman sums in our DFT code, 5 runs (116 atoms): 1,495 to 2,252 s each on 16 vCPUs (AMD EPYC).", "r²SCAN+rVV10 relaxation, perturbation theory with a field and Allen–Feldman sums in our DFT code (115 atoms): 1,737 s on 16 vCPUs (AMD EPYC)."]}